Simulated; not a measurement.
{"formula": "Ca3InBi2N", "space_group": "Immm", "property": "Bader charges", "method": {"name": "r²SCAN+rVV10, with Bader's analysis of the density", "program": "our DFT code", "known_error": "In our tests on over 100 crystals, our DFT code's and VASP's mean charges of an element differed by 0.01 e in the median, and by about 0.3 e at most, in perchlorates, where our DFT code's match a calculation with all the electrons."}, "notes": ["A Bader charge is not an oxidation state: in a salt it's usually smaller, and in an alloy it also counts how the atoms share the space.", "Our own script averages the atoms' charges, and gives any maximum of the density on a bond between two like atoms of a non-metal or metalloid to those atoms.", "Electrons between the atoms, as in an electride, count as an atom's unless the density has a maximum there.", "The values leave out spin–orbit coupling."], "values": {"mean_charges_e": {"Ca": 1.39, "In": 0.71, "Bi": -1.57, "N": -1.76}, "mean_basin_volumes_Å3": {"Ca": 14.4, "In": 20.6, "Bi": 49.2, "N": 15.9}}, "structure": {"cell": {"a": 4.662, "b": 4.759, "c": 16.047}, "sites": [["Ca", "2a", 0, 0, 0], ["Ca", "4j", 0.5, 0, 0.3469], ["In", "2c", 0.5, 0.5, 0], ["Bi", "4j", 0.5, 0, 0.1421], ["N", "2d", 0.5, 0, 0.5]], "relaxed_in": "r²SCAN+rVV10", "starting_structure": "a calculated one from the Alexandria database"}, "ground_state": {"method": "r²SCAN+rVV10", "program": "our DFT code", "energy_above_hull_meV_per_atom": 39, "magnetic_order": "none"}, "run_times": {"this_property": ["Our DFT code, r²SCAN+rVV10 single point with Bader charges (7 atoms, 512 k-points): 28 s on 4 vCPUs (AMD EPYC)."]}}